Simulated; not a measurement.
{"material": "β-AlGaO₃/β-Al₁.₅In₀.₅O₃ on β-Al₁.₅In₀.₅O₃(001)", "family": "junctions of β-Ga₂O₃'s alloys", "design": {"substrate": "beta-Al1.5In0.5O3", "face": "001", "first": "beta-AlGaO3", "second": "beta-Al1.5In0.5O3"}, "junction": "β-AlGaO₃/β-Al₁.₅In₀.₅O₃ on β-Al₁.₅In₀.₅O₃(001)", "structure": "β-gallia", "substrate": "β-Al₁.₅In₀.₅O₃", "face": "(001)", "method": {"program": "dft", "version": "0.2.0 for most permittivities and relaxations of superlattices", "settings": "PAW at 520 eV. Each layer is relaxed in r²SCAN as a strained bulk crystal. Its band edges are those of a dielectric-dependent hybrid, which is PBE0 with its share of exact exchange set once to the inverse of the layer's electronic permittivity in r²SCAN. r²SCAN adds the shifts from a finer k-mesh and from spin–orbit coupling. The potentials at the atoms of an r²SCAN superlattice line up the two layers, whose middles are held while the interfaces relax, and the barriers are the mean of its two interfaces'."}, "check_against_measurements": {"summary": "The barrier for electrons was compared with 10 measured junctions of β-(Al,Ga)₂O₃ on β-Ga₂O₃ (Bhuiyan et al., 2020, 2021 and 2023; Wakabayashi et al., 2018), each a valence offset from photoemission plus measured gaps, with up to 52% Al, which was rounded to eighths. Its mean error was 0.07 eV in a value and 0.12 eV in a change between two junctions, but nine of the ten come from one laboratory and are uncertain by 0.15 to 0.2 eV, and four are on (100), which isn't offered here since its calculated value depends by up to 0.2 eV on where the alloy's cell is cut. The barrier for holes, on which the type of alignment rests, failed its check, and the face's effect, alloys with In or more Al, other substrates and the gaps are unchecked.", "properties": {"barrier for electrons": {"bar": "met", "least_change_taken_as_resolved": "0.2 eV"}}, "failed": {"barrier for holes": "an error in a change of 0.133 eV, against a bar of 0.06 and 0.125 for predicting no change"}}, "warnings": "An alloy is one small ordered cell, the interfaces are undoped, and the atoms don't vibrate. Whether a layer could be grown, or would relax its strain, separate or take another structure, is untested.", "definitions": "The barrier for electrons is the second layer's conduction edge less the first's, and that for holes is the first's valence edge less the second's. Of the four methods, the last is the result, and the only one that the check against measurements speaks of. The substrate only sets the lattice in the plane. Strain is positive under tension, against a lattice that in an alloy is interpolated linearly between calculated ones.", "barriers_from_the_first_layer_into_the_second_eV": {"r²SCAN": {"electrons": -0.037, "holes": 0.03}, "HSE06": {"electrons": -0.113, "holes": 0.043}, "dielectric-dependent hybrid": {"electrons": -0.078, "holes": 0.144}, "that hybrid with spin–orbit coupling": {"electrons": -0.077, "holes": 0.145}}, "calculated_alignment": "between straddling and staggered, as one barrier is under 0.1 eV", "layers": [{"material": "β-AlGaO₃", "is_an_ordered_model_of_an_alloy": true, "strains_along_the_cell_vectors_in_the_plane_percent": [2.09, 2.05], "principal_strains_in_the_plane_percent": [2.05, 2.09], "strain_along_the_growth_percent": -1.26, "mean_bonds_A": {"Al–O": 1.953, "Ga–O in tetrahedra": 1.855}, "electronic_permittivity_r2scan": 3.37, "share_of_exact_exchange": 0.297, "orbitals_of_the_edges_r2scan": {"valence": {"O 2p": 0.987, "Ga 3d": 0.01}, "conduction": {"O 2s": 0.305, "O 2p": 0.056, "Al 3s": 0.208, "Ga 4s": 0.427}}, "gap_eV": {"r²SCAN": 3.695, "HSE06": 4.818, "dielectric-dependent hybrid": 6.037, "that hybrid with spin–orbit coupling": 6.037}, "structure_before_relaxing_A": {"symbols": ["O", "O", "O", "O", "O", "O", "O", "O", "O", "O", "O", "O", "Al", "Al", "Al", "Al", "Ga", "Ga", "Ga", "Ga"], "cell": [[12.283, 0.0, 0.0], [0.0, 3.035, 0.0], [-1.358642, 0.0, 5.478126]], "positions": [[1.877244, 0.0, 0.602594], [8.018744, 1.5175, 0.602594], [5.743197, 0.0, 1.407878], [11.884697, 1.5175, 1.407878], [9.564314, 0.0, 2.393941], [3.422814, 1.5175, 2.393941], [1.360043, 0.0, 3.084185], [7.501543, 1.5175, 3.084185], [5.181161, 0.0, 4.070248], [-0.960339, 1.5175, 4.070248], [9.047114, 0.0, 4.875532], [2.905614, 1.5175, 4.875532], [7.680166, 0.0, 1.720132], [1.538666, 1.5175, 1.720132], [3.244192, 0.0, 3.757995], [9.385692, 1.5175, 3.757995], [10.899008, 0.0, 1.123016], [4.757508, 1.5175, 1.123016], [0.02535, 0.0, 4.35511], [6.16685, 1.5175, 4.35511]]}, "structure_after_relaxing_A": {"symbols": ["O", "O", "O", "O", "O", "O", "O", "O", "O", "O", "O", "O", "Al", "Al", "Al", "Al", "Ga", "Ga", "Ga", "Ga"], "cell": [[12.283, 0.0, 0.0], [0.0, 3.035, 0.0], [-1.438438, 0.0, 5.475848]], "positions": [[1.799786, -0.0, 0.6315], [7.941286, 1.5175, 0.6315], [5.792678, -0.0, 1.439711], [11.934178, 1.5175, 1.439711], [9.486832, -0.0, 2.378758], [3.345332, 1.5175, 2.378758], [1.35773, 0.0, 3.097089], [7.49923, 1.5175, 3.097089], [5.051884, 0.0, 4.036137], [-1.089616, 1.5175, 4.036137], [9.044775, 0.0, 4.844348], [2.903275, 1.5175, 4.844348], [7.653726, -0.0, 1.729738], [1.512226, 1.5175, 1.729738], [3.190836, -0.0, 3.746109], [9.332336, 1.5175, 3.746109], [10.913712, -0.0, 1.148872], [4.772212, 1.5175, 1.148872], [-0.069151, -0.0, 4.326975], [6.072349, 1.5175, 4.326975]]}}, {"material": "β-Al₁.₅In₀.₅O₃", "is_an_ordered_model_of_an_alloy": true, "strains_along_the_cell_vectors_in_the_plane_percent": [0.0, 0.0], "principal_strains_in_the_plane_percent": [0.0, 0.0], "strain_along_the_growth_percent": 0.66, "mean_bonds_A": {"In–O": 2.14, "Al–O": 1.969, "Al–O in tetrahedra": 1.774}, "electronic_permittivity_r2scan": 3.22, "share_of_exact_exchange": 0.311, "orbitals_of_the_edges_r2scan": {"valence": {"O 2p": 0.969, "Al 3p": 0.02}, "conduction": {"O 2s": 0.282, "O 2p": 0.093, "In 5s": 0.324, "In 5p": 0.02, "Al 3s": 0.274, "Al 3p": 0.008}}, "gap_eV": {"r²SCAN": 3.688, "HSE06": 4.748, "dielectric-dependent hybrid": 6.103, "that hybrid with spin–orbit coupling": 6.105}, "structure_before_relaxing_A": {"symbols": ["O", "O", "O", "O", "O", "O", "O", "O", "O", "O", "O", "O", "In", "Al", "In", "Al", "Al", "Al", "Al", "Al"], "cell": [[12.283, 0.0, 0.0], [0.0, 3.035, 0.0], [-1.299988, 0.0, 5.623701]], "positions": [[1.883696, 0.0, 0.618607], [8.025196, 1.5175, 0.618607], [5.758271, 0.0, 1.445291], [11.899771, 1.5175, 1.445291], [9.589946, 0.0, 2.457557], [3.448446, 1.5175, 2.457557], [1.393066, 0.0, 3.166144], [7.534566, 1.5175, 3.166144], [5.224741, 0.0, 4.17841], [-0.916759, 1.5175, 4.17841], [9.099316, 0.0, 5.005094], [2.957816, 1.5175, 5.005094], [7.698584, 0.0, 1.765842], [1.557084, 1.5175, 1.765842], [3.284428, 0.0, 3.857859], [9.425928, 1.5175, 3.857859], [10.911032, 0.0, 1.152859], [4.769532, 1.5175, 1.152859], [0.07198, 0.0, 4.470842], [6.21348, 1.5175, 4.470842]]}, "structure_after_relaxing_A": {"symbols": ["O", "O", "O", "O", "O", "O", "O", "O", "O", "O", "O", "O", "In", "Al", "In", "Al", "Al", "Al", "Al", "Al"], "cell": [[12.283, 0.0, 0.0], [0.0, 3.035, 0.0], [-1.245511, 0.0, 5.660854]], "positions": [[1.686564, -0.0, 0.547674], [8.065881, 1.5175, 0.523594], [5.5726, -0.0, 1.446389], [11.870953, 1.5175, 1.430601], [9.796638, 0.0, 2.56557], [3.317585, 1.5175, 2.233616], [1.24085, -0.0, 3.095284], [7.719904, 1.5175, 3.427238], [5.464888, 0.0, 4.214465], [-0.833464, 1.5175, 4.230254], [9.350925, 0.0, 5.11318], [2.971608, 1.5175, 5.13726], [7.7164, 0.0, 1.879726], [1.423045, 1.5175, 1.678106], [3.321088, -0.0, 3.781128], [9.614444, 1.5175, 3.982748], [10.989992, 0.0, 1.194553], [4.70456, 1.5175, 1.128054], [0.047496, -0.0, 4.466301], [6.332928, 1.5175, 4.5328]]}}], "superlattice": {"thicknesses_A": {"β-Al₁.₅In₀.₅O₃": 14.2, "β-AlGaO₃": 13.7}, "atoms_held": [1, 4, 7, 10, 13, 16, 19, 21, 23, 25, 26, 28, 31, 34, 37, 39, 41, 44, 46, 48, 51, 53, 54, 56, 58, 60, 63, 66, 69, 72, 75, 78, 80, 82, 85, 88, 91, 93, 95, 98], "structure_before_relaxing_A": {"symbols": ["O", "O", "O", "O", "O", "O", "O", "O", "O", "O", "O", "O", "O", "O", "O", "O", "O", "O", "O", "O", "O", "O", "O", "O", "O", "O", "O", "O", "O", "O", "In", "In", "In", "Al", "Al", "Al", "In", "In", "Al", "Al", "Al", "Al", "Al", "Al", "Al", "Al", "Al", "Al", "Al", "Al", "O", "O", "O", "O", "O", "O", "O", "O", "O", "O", "O", "O", "O", "O", "O", "O", "O", "O", "O", "O", "O", "O", "O", "O", "O", "O", "O", "O", "O", "O", "Al", "Al", "Al", "Al", "Al", "Al", "Al", "Al", "Al", "Al", "Ga", "Ga", "Ga", "Ga", "Ga", "Ga", "Ga", "Ga", "Ga", "Ga"], "cell": [[12.283, 0.0, 0.0], [0.0, 3.035, 0.0], [5.573127, 0.0, 27.841755]], "positions": [[1.686564, 0.0, 0.547674], [12.724053, 0.0, 6.208528], [11.478542, 0.0, 11.869382], [8.065881, 1.5175, 0.523594], [6.82037, 1.5175, 6.184448], [5.574859, 1.5175, 11.845302], [5.5726, 0.0, 1.446389], [4.327089, 0.0, 7.107243], [3.081578, 0.0, 12.768097], [11.870953, 1.5175, 1.430601], [10.625442, 1.5175, 7.091455], [9.379931, 1.5175, 12.752309], [9.796638, 0.0, 2.56557], [8.551127, 0.0, 8.226424], [7.305616, 0.0, 13.887278], [3.317585, 1.5175, 2.233616], [2.072074, 1.5175, 7.89447], [13.109563, 1.5175, 13.555324], [1.24085, 0.0, 3.095284], [12.278339, 0.0, 8.756138], [7.719904, 1.5175, 3.427238], [6.474393, 1.5175, 9.088092], [5.464888, 0.0, 4.214465], [4.219377, 0.0, 9.875319], [11.449536, 1.5175, 4.230254], [10.204025, 1.5175, 9.891108], [9.350925, 0.0, 5.11318], [8.105414, 0.0, 10.774034], [2.971608, 1.5175, 5.13726], [14.009097, 1.5175, 10.798114], [7.7164, 0.0, 1.879726], [6.470889, 0.0, 7.54058], [5.225378, 0.0, 13.201434], [1.423045, 1.5175, 1.678106], [12.460534, 1.5175, 7.33896], [11.215023, 1.5175, 12.999814], [3.321088, 0.0, 3.781128], [2.075577, 0.0, 9.441982], [9.614444, 1.5175, 3.982748], [8.368933, 1.5175, 9.643602], [10.989992, 0.0, 1.194553], [9.744481, 0.0, 6.855407], [8.49897, 0.0, 12.516261], [4.70456, 1.5175, 1.128054], [3.459049, 1.5175, 6.788908], [14.496538, 1.5175, 12.449762], [12.330496, 0.0, 4.466301], [11.084985, 0.0, 10.127155], [6.332928, 1.5175, 4.5328], [5.087417, 1.5175, 10.193654], [10.24979, 0.0, 17.521559], [8.811352, 0.0, 22.997407], [4.10829, 1.5175, 17.521559], [14.952852, 1.5175, 22.997407], [14.242682, 0.0, 18.32977], [12.804244, 0.0, 23.805618], [8.101182, 1.5175, 18.32977], [6.662744, 1.5175, 23.805618], [5.653836, 0.0, 19.268817], [16.498398, 0.0, 24.744665], [11.795336, 1.5175, 19.268817], [10.356898, 1.5175, 24.744665], [11.246172, 0.0, 14.5113], [9.807734, 0.0, 19.987148], [8.369296, 0.0, 25.462996], [5.104672, 1.5175, 14.5113], [15.949234, 1.5175, 19.987148], [14.510796, 1.5175, 25.462996], [14.940326, 0.0, 15.450348], [13.501888, 0.0, 20.926196], [12.06345, 0.0, 26.402044], [8.798826, 1.5175, 15.450348], [7.360388, 1.5175, 20.926196], [5.92195, 1.5175, 26.402044], [6.650217, 0.0, 16.258559], [5.211779, 0.0, 21.734407], [16.056341, 0.0, 27.210255], [12.791717, 1.5175, 16.258559], [11.353279, 1.5175, 21.734407], [9.914841, 1.5175, 27.210255], [3.82073, 0.0, 18.619797], [14.665292, 0.0, 24.095645], [9.96223, 1.5175, 18.619797], [8.523792, 1.5175, 24.095645], [13.079278, 0.0, 15.16032], [11.64084, 0.0, 20.636168], [10.202402, 0.0, 26.112016], [6.937778, 1.5175, 15.16032], [5.49934, 1.5175, 20.636168], [16.343902, 1.5175, 26.112016], [7.080716, 0.0, 18.038931], [5.642278, 0.0, 23.514779], [13.222216, 1.5175, 18.038931], [11.783778, 1.5175, 23.514779], [9.819291, 0.0, 15.741186], [8.380853, 0.0, 21.217034], [6.942415, 0.0, 26.692882], [3.677791, 1.5175, 15.741186], [14.522353, 1.5175, 21.217034], [13.083915, 1.5175, 26.692882]]}, "structure_after_relaxing_A": {"symbols": ["O", "O", "O", "O", "O", "O", "O", "O", "O", "O", "O", "O", "O", "O", "O", "O", "O", "O", "O", "O", "O", "O", "O", "O", "O", "O", "O", "O", "O", "O", "In", "In", "In", "Al", "Al", "Al", "In", "In", "Al", "Al", "Al", "Al", "Al", "Al", "Al", "Al", "Al", "Al", "Al", "Al", "O", "O", "O", "O", "O", "O", "O", "O", "O", "O", "O", "O", "O", "O", "O", "O", "O", "O", "O", "O", "O", "O", "O", "O", "O", "O", "O", "O", "O", "O", "Al", "Al", "Al", "Al", "Al", "Al", "Al", "Al", "Al", "Al", "Ga", "Ga", "Ga", "Ga", "Ga", "Ga", "Ga", "Ga", "Ga", "Ga"], "cell": [[12.283, 0.0, 0.0], [0.0, 3.035, 0.0], [5.573127, 0.0, 27.841755]], "positions": [[1.732819, 0.0, 0.644528], [12.724053, 0.0, 6.208528], [11.524405, 0.0, 11.877463], [8.070287, 1.5175, 0.495638], [6.82037, 1.5175, 6.184448], [5.593159, 1.5175, 11.808261], [5.543083, -0.0, 1.42138], [4.327089, 0.0, 7.107243], [3.03438, -0.0, 12.704075], [11.874161, 1.5175, 1.422891], [10.625442, 1.5175, 7.091455], [9.423226, 1.5175, 12.782365], [9.784821, -0.0, 2.561703], [8.551127, 0.0, 8.226424], [7.246917, -0.0, 13.805521], [3.332279, 1.5175, 2.233122], [2.072074, 1.5175, 7.89447], [13.124963, 1.5175, 13.702718], [1.248659, 0.0, 3.117289], [12.278339, 0.0, 8.756138], [7.710349, 1.5175, 3.410329], [6.474393, 1.5175, 9.088092], [5.47098, 0.0, 4.218996], [4.219377, 0.0, 9.875319], [11.448842, 1.5175, 4.219565], [10.204025, 1.5175, 9.891108], [9.350925, 0.0, 5.11318], [8.125468, 0.0, 10.77428], [2.971608, 1.5175, 5.13726], [13.958727, 1.5175, 10.802421], [7.692977, -0.0, 1.849455], [6.470889, 0.0, 7.54058], [5.144823, -0.0, 13.123515], [1.422511, 1.5175, 1.746431], [12.460534, 1.5175, 7.33896], [11.286679, 1.5175, 13.015726], [3.350517, 0.0, 3.77914], [2.075577, 0.0, 9.441982], [9.604705, 1.5175, 3.973837], [8.368933, 1.5175, 9.643602], [10.975922, -0.0, 1.196022], [9.744481, 0.0, 6.855407], [8.51868, 0.0, 12.508722], [4.685725, 1.5175, 1.061202], [3.459049, 1.5175, 6.788908], [14.424371, 1.5175, 12.477341], [12.330496, 0.0, 4.466301], [11.095725, 0.0, 10.130989], [6.332928, 1.5175, 4.5328], [5.08126, 1.5175, 10.175181], [10.271832, 0.0, 17.527798], [8.811352, 0.0, 22.997407], [4.086891, 1.5175, 17.528183], [14.952852, 1.5175, 22.997407], [14.242682, 0.0, 18.32977], [12.810764, 0.0, 23.819816], [8.101182, 1.5175, 18.32977], [6.664276, 1.5175, 23.792058], [5.653836, 0.0, 19.268817], [16.506479, 0.0, 24.766019], [11.795336, 1.5175, 19.268817], [10.349854, 1.5175, 24.733926], [11.187967, -0.0, 14.425792], [9.807734, 0.0, 19.987148], [8.359533, -0.0, 25.458412], [5.092356, 1.5175, 14.657623], [15.949234, 1.5175, 19.987148], [14.531693, 1.5175, 25.465127], [14.885238, -0.0, 15.397049], [13.501888, 0.0, 20.926196], [12.032283, -0.0, 26.395389], [8.852562, 1.5175, 15.481708], [7.360388, 1.5175, 20.926196], [5.932024, 1.5175, 26.385973], [6.7088, 0.0, 16.257754], [5.211779, 0.0, 21.734407], [16.117884, 0.0, 27.304296], [12.760427, 1.5175, 16.215509], [11.353279, 1.5175, 21.734407], [9.896223, 1.5175, 27.198799], [3.82073, 0.0, 18.619797], [14.69376, 0.0, 24.098816], [9.96223, 1.5175, 18.619797], [8.514368, 1.5175, 24.087924], [12.999236, -0.0, 15.079216], [11.64084, 0.0, 20.636168], [10.176678, -0.0, 26.092141], [7.024472, 1.5175, 15.171838], [5.49934, 1.5175, 20.636168], [16.352551, 1.5175, 26.179074], [7.087902, 0.0, 18.04155], [5.642278, 0.0, 23.514779], [13.20639, 1.5175, 18.011921], [11.783778, 1.5175, 23.514779], [9.850156, 0.0, 15.742402], [8.380853, 0.0, 21.217034], [6.932936, -0.0, 26.695166], [3.591813, 1.5175, 15.779501], [14.522353, 1.5175, 21.217034], [13.064463, 1.5175, 26.617126]]}}, "run_times": ["r²SCAN relaxation of a strained layer in the DFT code (20 atoms): 16 s on 16 vCPUs (AMD EPYC).", "r²SCAN bands and permittivity of a strained layer in the DFT code (20 atoms): 280 s on 16 vCPUs (Intel Xeon).", "r²SCAN, HSE06, dielectric-dependent hybrid and spin–orbit levels of a strained layer in the DFT code (20 atoms): 44 s on 16 vCPUs (AMD EPYC).", "r²SCAN relaxation of a strained layer in the DFT code (20 atoms): 17 s on 16 vCPUs (AMD EPYC).", "r²SCAN bands and permittivity of a strained layer in the DFT code (20 atoms): 182 s on 16 vCPUs (AMD EPYC).", "r²SCAN, HSE06, dielectric-dependent hybrid and spin–orbit levels of a strained layer in the DFT code (20 atoms): 105 s on 16 vCPUs (Intel Xeon).", "r²SCAN relaxation of the superlattice (100 atoms): 285 s on 16 vCPUs (Intel Xeon)."]}